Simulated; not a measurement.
{"material": "amorphous SiO₂/largely crystalline HfO₂ with an oxide layer of 75% Be and 25% Ga", "family": "dipole layers between amorphous silica and largely crystalline hafnia", "design": {"dopant": "Ga", "codopant": "Be", "share": 75}, "added_cations_1e14_per_cm2": {"Be": 5.44, "Ga": 1.81}, "method": "Learned potentials made this structure. NEP89 quenched the two films, and PET-MAD relaxed them, and then, with every mass set to 25 u, melted the middle of the stack at 5000 K, held it at 3200 K for 4.5 ps, cooled it to 1400 K in 9 ps and then to 100 K, and relaxed it. r²SCAN at 500 eV (PAW, Γ point, dipole correction) then relaxed it for up to 12 steps, towards 0.12 eV/Å. Atoms tagged 0 stayed where the potentials put them, and those tagged 2 moved as one body. The undoped stacks' and crystalline oxides' values were calculated beforehand in the DFT code, with the same PAW files. A threshold shift is the vacuum step of a blank, which is the same stack with a layer of HfO₂, less this stack's.", "check_against_measurements": "This method missed its check: for six elements, differences between mean shifts were 0.32 V off, where 0.25 was allowed and predicting no change gives 0.44. That supports a large change's direction, and not its size. The other quantities are unchecked. No measured shift was compared for Be. No measured shift was compared for Ga.", "limits": "There is no silicon channel, gate metal or fixed charge, and the layer was put at the interface by hand. The potentials have no explicit long-range electrostatics. PET-MAD's energies favour large dipoles more than r²SCAN's do, so it probably exaggerates differences between layers. The slab's free faces can set its gap. The melt's height is fixed by an assumed volume for each oxide, which the added thickness mostly repeats.", "note": "This is one small glass. Its step scatters from glass to glass by 0.6 to 1.2 V, depending on the layer, so only the mean of many is a prediction. A state's shares are as the DFT code divides it among the atoms, and another division would give other shares.", "zero_of_the_shifts": "The blank only adds HfO₂ to HfO₂, which should shift nothing, yet its vacuum step lies 0.26 ± 0.05 V from that of the stack with no layer, for an unknown cause. So the zero of these shifts is unsure by about that much, and those from the blank were mostly more negative than the measured ones.", "threshold_shift_of_all_cells_V": {"mean": 0.144, "standard_error": 0.078, "cells": 127, "mean_from_the_stack_with_no_layer": 0.412}, "r2SCAN": {"vacuum_step_hafnia_less_silica_eV": -2.097, "slab_gap_eV": 3.937, "highest_filled_state_shares": {"Si": 0.03, "O": 0.94, "Hf": 0.01, "Ga": 0.0, "Be": 0.02}, "lowest_empty_state_shares": {"Si": 0.0, "O": 0.4, "Hf": 0.6, "Ga": 0.0, "Be": 0.0}, "threshold_shift_V": 0.624, "largest_force_left_eV_per_angstrom": 0.058, "dopants": {"Be": {"effective_coordination_number": 3.32, "oxygen_bond_angstrom": 1.607, "share_of_its_oxygens_on_Si": 0.24, "share_of_its_oxygens_on_Hf": 0.71}, "Ga": {"effective_coordination_number": 4.26, "oxygen_bond_angstrom": 1.898, "share_of_its_oxygens_on_Si": 0.0, "share_of_its_oxygens_on_Hf": 0.89}}, "Si_O_Si_bridges": 43, "oxygens_on_one_Si": 10, "O_O_bonds": 0}, "structure_from_the_learned_potentials": {"cell_angstrom": [10.5, 10.5, 28.0], "elements": "Si Si O O O O O Si O O Si O O O Si O O O Si O O Si Si O O O O Si O O O O Si O Si O Si O Si O O O O O Si O Si Si Si O O Si Si O O O O O O Si O O O O O Si O Si Si O Si O O O O Hf O Hf Hf Hf O O O O O O Hf Hf Hf O O O Hf Hf Hf O O O O O Hf O O O O Hf Hf O O Hf O Hf O O O Hf Hf O O O Hf Hf O O Hf O Hf Hf O Hf O Hf O O O O O O O O O O O O Ga O O Be Be Ga Be Be O O Be O O O Be O O", "tags": "00011101010000001100100100011011000111101101111110000000010110110001011022212212211211211212211211212222111122221212121212111122212211111111222211111111111111111", "positions_angstrom": [[7.484, 8.54, 6.352], [7.099, 0.85, 6.34], [1.597, 6.34, 6.01], [5.233, 10.499, 11.977], [5.473, 4.581, 12.277], [8.66, 9.819, 12.13], [4.735, 9.194, 9.018], [1.557, 7.93, 11.147], [6.748, 2.186, 5.474], [0.337, 0.508, 11.113], [2.865, 2.581, 6.477], [6.34, 3.605, 7.584], [8.898, 7.745, 6.398], [1.711, 3.65, 6.04], [1.023, 4.974, 6.651], [5.766, 0.5, 7.24], [3.146, 5.65, 12.448], [8.062, 4.461, 12.028], [5.43, 6.338, 6.115], [4.28, 2.982, 5.837], [6.525, 2.374, 11.309], [6.027, 9.98, 8.49], [9.657, 0.68, 8.171], [10.046, 2.869, 11.554], [5.428, 6.012, 7.73], [2.886, 7.628, 7.966], [1.308, 4.886, 8.253], [3.891, 4.287, 11.993], [1.667, 6.543, 10.344], [9.919, 5.189, 6.459], [6.603, 0.291, 9.757], [10.364, 4.975, 13.125], [6.574, 5.019, 8.367], [10.076, 2.051, 8.965], [5.82, 3.424, 6.044], [1.812, 2.446, 10.299], [5.678, 1.072, 10.84], [3.32, 3.058, 12.771], [3.001, 6.781, 13.56], [6.456, 7.503, 5.686], [4.314, 1.523, 10.087], [10.039, 5.147, 10.374], [7.07, 8.876, 7.9], [2.09, 7.964, 12.712], [6.664, 3.997, 11.379], [6.572, 4.706, 9.92], [9.654, 4.408, 11.779], [5.004, 0.735, 15.644], [9.719, 9.839, 10.93], [3.097, 2.569, 8.076], [2.08, 8.963, 5.88], [1.762, 10.338, 6.711], [2.645, 7.499, 6.362], [8.332, 1.097, 7.36], [2.472, 10.2, 8.154], [7.482, 9.965, 5.54], [10.321, 6.966, 8.41], [2.668, 8.893, 10.443], [4.007, 6.961, 5.672], [0.585, 5.858, 9.361], [6.341, 8.295, 16.671], [2.395, 1.121, 5.956], [9.333, 10.053, 9.333], [3.757, 4.072, 10.354], [0.201, 0.15, 7.04], [9.241, 6.435, 7.289], [7.943, 5.784, 7.98], [0.31, 1.981, 10.455], [3.154, 8.936, 8.888], [0.05, 8.43, 11.054], [3.261, 2.676, 9.677], [5.884, 4.93, 5.388], [5.59, 4.239, 20.596], [5.592, 7.74, 20.589], [8.118, 0.746, 20.79], [10.361, 7.902, 18.525], [8.115, 7.744, 20.787], [4.334, 0.74, 22.173], [5.219, 0.685, 18.589], [9.583, 4.242, 22.185], [2.864, 7.736, 20.78], [0.887, 4.672, 16.635], [3.655, 4.194, 16.899], [0.343, 0.752, 20.592], [4.12, 9.477, 18.694], [9.462, 5.964, 18.501], [4.335, 4.238, 22.179], [0.127, 5.68, 14.925], [2.489, 9.311, 17.25], [5.623, 2.492, 22.553], [9.36, 9.694, 18.795], [0.339, 4.24, 20.602], [9.584, 7.743, 22.174], [3.95, 9.59, 13.106], [0.189, 4.37, 18.538], [3.184, 2.486, 22.608], [1.393, 9.424, 18.952], [6.762, 6.194, 18.744], [0.375, 9.494, 22.536], [8.704, 5.986, 15.714], [1.752, 9.49, 21.069], [0.341, 7.738, 20.591], [2.868, 0.743, 20.783], [3.185, 9.488, 22.594], [1.228, 7.6, 17.132], [10.313, 0.987, 18.467], [5.336, 4.143, 18.399], [1.131, 0.7, 16.982], [8.434, 5.998, 22.607], [9.587, 0.744, 22.176], [5.594, 0.75, 20.594], [1.748, 2.49, 21.082], [1.632, 5.831, 18.964], [5.623, 9.491, 22.541], [6.708, 2.297, 18.984], [7.0, 5.992, 21.078], [2.637, 2.43, 17.032], [8.115, 4.243, 20.799], [4.308, 7.677, 13.797], [3.185, 5.993, 22.604], [5.295, 7.761, 18.357], [7.002, 9.494, 21.077], [9.076, 8.166, 16.932], [4.654, 2.043, 14.862], [7.884, 9.732, 17.293], [9.355, 2.889, 18.593], [4.332, 7.737, 22.168], [1.747, 5.987, 21.081], [8.436, 9.493, 22.605], [2.69, 6.014, 17.181], [0.374, 5.994, 22.553], [6.999, 2.494, 21.084], [2.208, 6.206, 14.874], [6.203, 0.638, 16.746], [6.693, 9.549, 18.93], [4.188, 2.411, 18.53], [4.298, 5.929, 18.555], [3.722, 0.576, 16.74], [8.638, 1.101, 17.249], [1.929, 9.33, 15.258], [8.436, 2.492, 22.612], [5.623, 5.991, 22.545], [0.375, 2.49, 22.556], [2.864, 4.239, 20.796], [7.961, 5.659, 17.393], [2.762, 0.56, 13.504], [7.092, 4.001, 17.305], [8.854, 9.711, 13.652], [7.909, 2.559, 17.933], [1.303, 0.614, 14.793], [0.547, 8.876, 14.702], [3.281, 2.152, 13.969], [10.251, 10.18, 14.327], [7.875, 8.946, 14.766], [6.366, 8.791, 15.191], [1.998, 2.307, 15.115], [10.245, 7.591, 14.595], [1.453, 2.608, 18.749], [8.853, 7.681, 15.438], [3.754, 7.721, 16.922], [5.224, 9.88, 14.74]]}, "structure_after_r2SCAN": {"cell_angstrom": [10.5, 10.5, 28.0], "elements": "Si Si O O O O O Si O O Si O O O Si O O O Si O O Si Si O O O O Si O O O O Si O Si O Si O Si O O O O O Si O Si Si Si O O Si Si O O O O O O Si O O O O O Si O Si Si O Si O O O O Hf O Hf Hf Hf O O O O O O Hf Hf Hf O O O Hf Hf Hf O O O O O Hf O O O O Hf Hf O O Hf O Hf O O O Hf Hf O O O Hf Hf O O Hf O Hf Hf O Hf O Hf O O O O O O O O O O O O Ga O O Be Be Ga Be Be O O Be O O O Be O O", "tags": "00011101010000001100100100011011000111101101111110000000010110110001011022212212211211211212211211212222111122221212121212111122212211111111222211111111111111111", "positions_angstrom": [[7.484, 8.54, 6.352], [7.099, 0.85, 6.34], [1.597, 6.34, 6.01], [5.209, 10.521, 11.899], [5.466, 4.613, 12.231], [8.586, 9.924, 12.005], [4.735, 9.194, 9.018], [1.505, 7.951, 11.107], [6.748, 2.186, 5.474], [0.362, 0.501, 11.05], [2.865, 2.581, 6.477], [6.34, 3.605, 7.584], [8.898, 7.745, 6.398], [1.711, 3.65, 6.04], [1.023, 4.974, 6.651], [5.766, 0.5, 7.24], [3.212, 5.811, 12.303], [8.068, 4.459, 12.035], [5.43, 6.338, 6.115], [4.28, 2.982, 5.837], [6.551, 2.383, 11.331], [6.027, 9.98, 8.49], [9.657, 0.68, 8.171], [10.056, 2.855, 11.558], [5.428, 6.012, 7.73], [2.886, 7.628, 7.966], [1.308, 4.886, 8.253], [3.892, 4.416, 11.857], [1.618, 6.553, 10.342], [9.919, 5.189, 6.459], [6.61, 0.324, 9.729], [10.393, 5.049, 13.014], [6.574, 5.019, 8.367], [10.076, 2.051, 8.965], [5.82, 3.424, 6.044], [1.818, 2.499, 10.284], [5.691, 1.113, 10.805], [3.198, 3.228, 12.584], [3.021, 6.887, 13.447], [6.456, 7.503, 5.686], [4.336, 1.613, 10.084], [10.008, 5.107, 10.312], [7.07, 8.876, 7.9], [2.037, 8.032, 12.664], [6.674, 4.005, 11.373], [6.596, 4.701, 9.916], [9.647, 4.398, 11.729], [4.925, 0.91, 15.39], [9.7, 9.87, 10.87], [3.097, 2.569, 8.076], [2.08, 8.963, 5.88], [1.762, 10.338, 6.711], [2.645, 7.499, 6.362], [8.332, 1.097, 7.36], [2.472, 10.2, 8.154], [7.482, 9.965, 5.54], [10.321, 6.966, 8.41], [2.648, 8.906, 10.437], [4.007, 6.961, 5.672], [0.568, 5.846, 9.344], [6.266, 8.444, 16.439], [2.395, 1.121, 5.956], [9.326, 10.033, 9.285], [3.766, 4.184, 10.226], [0.201, 0.15, 7.04], [9.241, 6.435, 7.289], [7.943, 5.784, 7.98], [0.331, 1.994, 10.437], [3.154, 8.936, 8.888], [0.003, 8.453, 11.038], [3.265, 2.741, 9.657], [5.884, 4.93, 5.388], [5.484, 4.45, 20.325], [5.487, 7.95, 20.318], [8.012, 0.956, 20.519], [10.286, 8.088, 18.252], [8.009, 7.954, 20.516], [4.228, 0.95, 21.902], [5.133, 0.894, 18.317], [9.478, 4.452, 21.914], [2.758, 7.947, 20.509], [0.853, 4.791, 16.415], [3.622, 4.399, 16.638], [0.237, 0.963, 20.32], [4.034, 9.689, 18.434], [9.366, 6.15, 18.221], [4.229, 4.448, 21.907], [0.083, 5.853, 14.755], [2.424, 9.51, 17.003], [5.518, 2.702, 22.282], [9.28, 9.893, 18.513], [0.234, 4.45, 20.331], [9.478, 7.953, 21.903], [3.826, 9.681, 12.938], [0.082, 4.558, 18.289], [3.078, 2.696, 22.336], [1.302, 9.629, 18.682], [6.67, 6.37, 18.495], [0.27, 9.704, 22.265], [8.645, 6.159, 15.466], [1.646, 9.7, 20.798], [0.236, 7.949, 20.32], [2.762, 0.953, 20.511], [3.079, 9.698, 22.323], [1.149, 7.79, 16.858], [10.22, 1.185, 18.193], [5.257, 4.343, 18.122], [1.042, 0.895, 16.713], [8.328, 6.208, 22.335], [9.481, 0.954, 21.905], [5.489, 0.96, 20.323], [1.642, 2.7, 20.81], [1.515, 6.048, 18.71], [5.518, 9.701, 22.269], [6.618, 2.504, 18.705], [6.894, 6.202, 20.807], [2.543, 2.668, 16.784], [8.009, 4.453, 20.528], [4.31, 7.799, 13.684], [3.08, 6.203, 22.333], [5.21, 7.962, 18.112], [6.897, 9.704, 20.806], [8.994, 8.331, 16.688], [4.61, 2.207, 14.581], [7.811, 9.922, 17.015], [9.246, 3.093, 18.324], [4.227, 7.947, 21.897], [1.642, 6.197, 20.81], [8.331, 9.703, 22.334], [2.629, 6.202, 16.963], [0.268, 6.205, 22.281], [6.894, 2.704, 20.812], [2.195, 6.323, 14.733], [6.128, 0.82, 16.487], [6.609, 9.755, 18.662], [4.09, 2.618, 18.279], [4.212, 6.124, 18.328], [3.642, 0.797, 16.491], [8.554, 1.304, 16.973], [1.907, 9.506, 15.0], [8.33, 2.702, 22.341], [5.518, 6.201, 22.274], [0.27, 2.7, 22.284], [2.758, 4.449, 20.525], [7.86, 5.859, 17.124], [2.699, 0.72, 13.27], [7.009, 4.196, 17.023], [8.788, 9.875, 13.51], [7.817, 2.76, 17.648], [1.244, 0.796, 14.56], [0.512, 9.036, 14.468], [3.216, 2.29, 13.739], [10.197, 10.341, 14.145], [7.799, 9.131, 14.586], [6.265, 8.944, 14.964], [1.952, 2.483, 14.873], [10.196, 7.759, 14.371], [1.352, 2.799, 18.509], [8.796, 7.838, 15.198], [3.674, 7.911, 16.699], [5.107, 10.019, 14.557]]}, "run_times": ["melt and quench of 2 cells with the learned potential PET-MAD, 64 runs (161 atoms): 1,880 to 5,848 s each on 4 vCPUs (AMD EPYC, Intel Xeon).", "r²SCAN relaxation, 127 runs (161 atoms): 128 to 845 s each on 16 vCPUs (AMD EPYC, Intel Xeon).", "HSE06 single point, 4 runs (161 atoms): 317 to 617 s each on 16 vCPUs (AMD EPYC)."]}